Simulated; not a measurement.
{"formula": "CaRhPtGa2", "space_group": "P4/nmm", "property": "electric field gradients and quadrupole couplings", "method": {"name": "r²SCAN", "program": "dft", "known_error": "These runs use's own PAW data, which differ from the ground state's."}, "notes": ["The gradients are for atoms at rest. Vzz is the tensor's principal value of largest size. A coupling is the size of eQVzz/h, for the isotope's tabulated quadrupole moment Q (Stone, IAEA, INDC(NDS)-0833, 2021). A site's number counts its element's sites in the structure's order.", "Spin–orbit coupling is left out, which can move the gradients at and beside Pt. In our tests it moved some heavy elements' by next to nothing, and Bi's in Bi₂Se₃ by over half.", "We haven't compared a gradient at Pt with measurement, so the known error doesn't cover it."], "caution": "Some of these results are doubtful; see the notes after them.", "structure": {"origin_choice": 2, "cell": {"a": 4.29, "c": 10.025}, "sites": [["Ca", "2c", 0.25, 0.25, 0.2353], ["Rh", "2a", 0.75, 0.25, 0], ["Pt", "2c", 0.25, 0.25, 0.6324], ["Ga", "2b", 0.75, 0.25, 0.5], ["Ga", "2c", 0.25, 0.25, 0.8809]], "relaxed_in": "r²SCAN", "starting_structure": "a calculated one from the Open Quantum Materials Database"}, "values": {"sites": {"Ca": {"Vzz_1e21_V_per_m2": 0.17, "asymmetry": 0.0, "isotope": "43Ca", "quadrupole_coupling_size_MHz": 0.168, "highest_NQR_line_MHz": 0.036}, "Rh": {"Vzz_1e21_V_per_m2": 8.42, "asymmetry": 0.0}, "Pt": {"Vzz_1e21_V_per_m2": -5.67, "asymmetry": 0.0, "Vzz_axis": "along c (towards a neighbouring Ga)"}, "Ga1": {"Vzz_1e21_V_per_m2": -0.26, "asymmetry": 0.0, "isotope": "69Ga", "quadrupole_coupling_size_MHz": 1.07, "highest_NQR_line_MHz": 0.537}, "Ga2": {"Vzz_1e21_V_per_m2": -1.8, "asymmetry": 0.0, "isotope": "69Ga", "quadrupole_coupling_size_MHz": 7.43, "highest_NQR_line_MHz": 3.71}}}, "ground_state": {"method": "r²SCAN", "program": "dft", "energy_above_hull_meV_per_atom": 0, "magnetic_order": "none"}, "notes_on_the_results": {"notes": ["By Löwdin's projections in the DFT code, Pt's d orbitals hold 9.05 electrons, and dxy + dx²−y² − (dxz + dyz)/2 − dz² is +0.02, with z along the axis of Vzz. These counts move charge from anions to cations, so they compare only between sites with like neighbours, and to about 0.03 electron. A positive imbalance makes Vzz more positive, but uneven p orbitals, which aren't counted, often outweigh it.", "The gradient at Pt is what is left of large parts that cancel.", "At Ca, Rh, Ga1 and Ga2, a coarser mesh of k-points may change the gradient by up to a quarter, or by 0.04 × 10²¹ V/m² where it is small."]}, "run_times": {"this_property": ["r²SCAN single point with electric field gradients (10 atoms, 2,250 k-points): 3.7 min on 4 vCPUs (Intel Xeon).", "r²SCAN single point with electric field gradients on a coarser k-mesh as a check (10 atoms, 1,024 k-points): 59 s on 4 vCPUs (Intel Xeon).", "r²SCAN single point (10 atoms, 486 k-points): 32 s on 4 vCPUs (AMD EPYC).", "Together these used 21 vCPU-minutes."]}}